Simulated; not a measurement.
{"formula": "Y2Co2Zn3", "space_group": "C2/m", "property": "electric field gradients and quadrupole couplings", "method": {"name": "r²SCAN", "program": "dft", "known_error": "In our tests on 74 crystals, none a known magnet or with a U, 83 quadrupole couplings lay typically 10% from the measured ones, but small ones can be far off, and in four salts with nearly degenerate d orbitals Fe's Mössbauer splittings were mostly 1.6 to 3 times too large."}, "notes": ["The gradients are for atoms at rest. Vzz is the tensor's principal value of largest size. A coupling is the size of eQVzz/h, for the isotope's tabulated quadrupole moment Q (Stone, IAEA, INDC(NDS)-0833, 2021). A site's number counts its element's sites in the structure's order.", "The gradients are those of the magnetic state, whose order, uneven filling of the orbitals or slight distortion can give a site a gradient or an asymmetry that the structure's symmetry forbids. Where it makes a site's atoms differ, the largest is given. An NQR line leaves out the hyperfine field of that order, which would split it.", "The remaining notes are on the crystal's structure and ground state.", "r²SCAN puts the magnetic metals Cr, Fe and Co too low in energy beside many of their compounds, so one that has been made can seem unstable, most of all where that element is among its competing phases.", "r²SCAN can give a metal moments that are too large, or that the real one lacks, and can choose the wrong order."], "caution": "Some of these results are doubtful; see the notes after them.", "values": {"sites": {"Y": {"Vzz_1e21_V_per_m2": 4.77, "asymmetry": 0.42}, "Co": {"Vzz_1e21_V_per_m2": 3.58, "asymmetry": 0.53, "Vzz_axis": "at 23° to its shortest bond (to Co)", "isotope": "59Co", "quadrupole_coupling_size_MHz": 36.3, "highest_NQR_line_MHz": 7.56}, "Zn1": {"Vzz_1e21_V_per_m2": -5.3, "asymmetry": 0.28, "isotope": "67Zn", "quadrupole_coupling_size_MHz": 15.6, "highest_NQR_line_MHz": 4.61}, "Zn2": {"Vzz_1e21_V_per_m2": 5.12, "asymmetry": 0.15, "isotope": "67Zn", "quadrupole_coupling_size_MHz": 15.1, "highest_NQR_line_MHz": 4.51}}}, "structure": {"cell": {"a": 9.697, "b": 4.326, "c": 6.117, "beta": 107.71}, "sites": [["Y", "4i", 0.3814, 0, 0.6531], ["Co", "4i", 0.0861, 0, 0.6724], ["Zn", "2a", 0, 0, 0], ["Zn", "4i", 0.286, 0, 0.1179]], "relaxed_in": "r²SCAN", "starting_structure": "a calculated one from the Alexandria database"}, "ground_state": {"method": "r²SCAN", "program": "dft", "energy_above_hull_meV_per_atom": 122, "magnetic_order": "antiferromagnetic"}, "notes_on_the_results": {"notes": ["By Löwdin's projections, Co's d orbitals hold 7.93 electrons, and dxy + dx²−y² − (dxz + dyz)/2 − dz² is +0.21, with z along the axis of Vzz. These counts move charge from anions to cations, so they compare only between sites with like neighbours, and to about 0.03 electron. A positive imbalance makes Vzz more positive, but uneven p orbitals, which aren't counted, often outweigh it.", "At Y, Zn1 and Zn2, a coarser mesh of k-points may change the gradient by up to a quarter, or by 0.04 × 10²¹ V/m² where it is small."]}, "run_times": {"this_property": ["r²SCAN single point with electric field gradients, 2 runs (14 atoms, spin-polarised): 59 s (400 k-points) and 2.4 min (864 k-points) on 16 vCPUs (AMD EPYC).", "r²SCAN single point (14 atoms, 432 k-points, spin-polarised): 90 s on 16 vCPUs (AMD EPYC).", "Together these used 78 vCPU-minutes."]}}